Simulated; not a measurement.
{"formula": "Mn3B4", "space_group": "Immm", "property": "surface energy and work function", "of": {"face": "(0 1 1)", "terminations": ["Mn, with B at 0.50 Å beneath it as cut", "Mn, with Mn at 0.55 Å and B at 1.05 Å beneath it as cut"]}, "method": {"name": "r²SCAN on a slab", "program": "dft", "known_error": "In our r²SCAN tests on four faces of Fe and Ni, work functions were 0.25 to 1.0 eV too low, and Fe's mean surface energy matched measurement; other magnets' are untested."}, "notes": ["The slab was started in the crystal's magnetic order, and no other was tried at the face.", "The surface stress is rough: in our test on one face of a metal, it went from 0.8 to 1.9 N/m with the mesh and the thickness.", "The moments are sizes, for each element's outermost atoms, however deep those lie. Each is within a sphere whose radius is about 0.4 of its atom's shortest bond, so a change in that bond at the face changes the value by that alone.", "The cut breaks 61.7 Mn–B (2.16 to 2.36 Å) and 36.0 Mn–Mn (2.65 to 3.00 Å) bonds per nm², for the two new faces together.", "The slab's two sides differ, so its energy and stress are their means, and any pair of numbers is in the order of the terminations.", "The slab is bare and stoichiometric. A learned potential (PET-OMat) chose its cut and starting positions, from which r²SCAN relaxed it, with its middle held. A reconstruction may have been missed, and no other thickness was tried.", "The remaining notes are on the crystal's structure and ground state.", "r²SCAN can give a metal moments that are too large, or that the real one lacks, and can choose the wrong order."], "values": {"mean_surface_energy_J_per_m2": 2.84, "work_function_eV": [3.9, 3.83], "mean_tensile_surface_stress_averaged_over_directions_N_per_m": 0.2, "outer_atoms_move_out_from_slab_middle_A": [{"Mn": -0.06}, {"Mn": -0.15}], "moment_within_spheres_of_topmost_atoms_μB": [{"Mn": 3.35}, {"Mn": 3.12}], "their_moment_within_spheres_in_the_crystal_μB": [{"Mn": 2.34}, {"Mn": 2.45}]}, "structure": {"cell": {"a": 2.943, "b": 3.004, "c": 12.876}, "sites": [["Mn", "2a", 0, 0, 0], ["Mn", "4j", 0.5, 0, 0.1874], ["B", "4i", 0, 0, 0.4334], ["B", "4j", 0.5, 0, 0.3585]], "relaxed_in": "r²SCAN", "starting_structure": "a calculated one from the Materials Project", "slab": {"atoms": 28, "thickness_A": 11.7, "surface_cell": {"a": 2.94, "b": 6.77, "gamma": 77.5}}}, "ground_state": {"method": "r²SCAN", "program": "dft", "energy_above_hull_meV_per_atom": 20, "magnetic_order": "ferromagnetic"}, "notes_on_the_results": {"notes": ["Another cut of this face gives 2.84 J/m²."]}, "run_times": {"this_property": ["The learned potential PET-OMat, first guess at the structure, which DFT may not use (7 atoms): 7 s on 4 vCPUs (Intel Xeon).", "The learned potential PET-OMat, screening and relaxations of candidate slabs, 3 runs (at most 96 atoms): from 35 s (1 face) to 2.9 min (14 faces) on 16 vCPUs, summing to 4.2 min.", "r²SCAN relaxation in a fixed cell, 4 runs (spin-polarised, cell with vacuum): from 15 s (14 atoms, 156 k-points, 5 steps) to 2.1 min (56 atoms, 39 k-points, 7 steps) on 16 vCPUs (AMD EPYC), summing to 5.8 min.", "r²SCAN single point, 8 runs (spin-polarised): from 17 s (14 atoms, 342 k-points, cell with vacuum) to 2.3 min (28 atoms, 152 k-points, cell with vacuum) on 16 vCPUs (AMD EPYC), summing to 8.7 min.", "Together these used 5.0 vCPU-hours.", "These runs were for 4 cuts of its faces together."]}}